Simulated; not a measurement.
{"formula": "Zn2TiO4", "space_group": "Imma", "property": "infrared spectrum", "method": {"name": "r²SCAN, from the harmonic vibrations at Γ and the Born charges", "program": "dft", "known_error": "In our tests of r²SCAN on 200 measured infrared and Raman lines of 41 crystals, half of the frequencies were within 1.6% and nine in ten within 7%, soft ones worst, but no intensity was compared with a measurement."}, "notes": ["By symmetry, the optical modes are 5Ag + 2B1g + 4B2g + 4B3g, seen in Raman spectra alone; 8B1u + 6B2u + 6B3u, seen in infrared spectra alone; and 4Au, seen in neither.", "Only a few kinds of bond are examined in naming a mode's motion, so it may also stretch others.", "The lines are at their harmonic, transverse frequencies, and a negative one is imaginary. Stability away from Γ wasn't calculated. Intensities are areas, averaged over directions and for a mole of the formula as it's written. A relative one has the largest as 100, and is null where symmetry forbids the line. Brackets give the direction of the field that is absorbed. Only the main shares of the kinetic energy are given.", "The remaining notes are on the crystal's structure and ground state.", "The gap in r²SCAN is typically 20 to 30% too narrow, by our tests."], "caution": "Some of these results are doubtful; see the notes after them.", "values": {"infrared_active_lines": 20, "strongest_line_cm-1": null, "as_calculated_for_the_unstable_structure": {"strongest_line_cm-1": 223, "its_intensity_km_per_mol": 1641, "total_intensity_km_per_mol": 7273, "highest_polar_longitudinal_frequency_cm-1": 732, "lines": [{"frequency_cm-1": -22, "symmetry": "Au", "relative_intensity": null, "raman_active": false, "kinetic_energy": "Ti 90%"}, {"frequency_cm-1": 4, "symmetry": "B2u (∥ b)", "relative_intensity": 66, "raman_active": false, "kinetic_energy": "Ti 79%", "motion": "stretches Ti–O"}, {"frequency_cm-1": 67, "symmetry": "B3u (∥ a)", "relative_intensity": 1, "raman_active": false, "kinetic_energy": "Zn 88%"}, {"frequency_cm-1": 127, "symmetry": "B2u (∥ b)", "relative_intensity": 10, "raman_active": false, "kinetic_energy": "Zn 57%, Ti 39%"}, {"frequency_cm-1": 140, "symmetry": "B3u (∥ a)", "relative_intensity": 3, "raman_active": false, "kinetic_energy": "Zn 88%"}, {"frequency_cm-1": 140, "symmetry": "B1u (∥ c)", "relative_intensity": 0, "raman_active": false, "kinetic_energy": "Zn 87%"}, {"frequency_cm-1": 150, "symmetry": "Au", "relative_intensity": null, "raman_active": false, "kinetic_energy": "Zn 80%"}, {"frequency_cm-1": 169, "symmetry": "B2g", "relative_intensity": null, "raman_active": true, "kinetic_energy": "Zn 93%"}, {"frequency_cm-1": 171, "symmetry": "Ag", "relative_intensity": null, "raman_active": true, "kinetic_energy": "Zn 88%"}, {"frequency_cm-1": 172, "symmetry": "B1u (∥ c)", "relative_intensity": 0, "raman_active": false, "kinetic_energy": "Zn 75%"}, {"frequency_cm-1": 173, "symmetry": "B3g", "relative_intensity": null, "raman_active": true, "kinetic_energy": "Zn 91%"}, {"frequency_cm-1": 223, "symmetry": "B2u (∥ b)", "relative_intensity": 100, "raman_active": false, "kinetic_energy": "O 74%, Zn 26%", "motion": "stretches Ti–O"}, {"frequency_cm-1": 253, "symmetry": "B3u (∥ a)", "relative_intensity": 23, "raman_active": false, "kinetic_energy": "O 44%, Zn 42%", "motion": "stretches Zn–O"}, {"frequency_cm-1": 264, "symmetry": "B1u (∥ c)", "relative_intensity": 70, "raman_active": false, "kinetic_energy": "Zn 55%, O 45%", "motion": "stretches Zn–O"}, {"frequency_cm-1": 278, "symmetry": "B2g", "relative_intensity": null, "raman_active": true, "kinetic_energy": "O 95%", "motion": "stretches Zn–O"}, {"frequency_cm-1": 296, "symmetry": "B1g", "relative_intensity": null, "raman_active": true, "kinetic_energy": "O 100%", "motion": "stretches Zn–O"}, {"frequency_cm-1": 321, "symmetry": "B2u (∥ b)", "relative_intensity": 0, "raman_active": false, "kinetic_energy": "O 39%, Zn 32%, Ti 28%"}, {"frequency_cm-1": 329, "symmetry": "Ag", "relative_intensity": null, "raman_active": true, "kinetic_energy": "O 90%", "motion": "stretches Zn–O"}, {"frequency_cm-1": 334, "symmetry": "Au", "relative_intensity": null, "raman_active": false, "kinetic_energy": "O 90%"}, {"frequency_cm-1": 341, "symmetry": "B3u (∥ a)", "relative_intensity": 8, "raman_active": false, "kinetic_energy": "O 86%", "motion": "stretches Zn–O"}, {"frequency_cm-1": 347, "symmetry": "B3g", "relative_intensity": null, "raman_active": true, "kinetic_energy": "O 96%"}, {"frequency_cm-1": 379, "symmetry": "B3u (∥ a)", "relative_intensity": 17, "raman_active": false, "kinetic_energy": "O 64%, Ti 23%", "motion": "stretches Zn–O"}, {"frequency_cm-1": 387, "symmetry": "B1g", "relative_intensity": null, "raman_active": true, "kinetic_energy": "O 100%", "motion": "stretches Ti–O"}, {"frequency_cm-1": 394, "symmetry": "B2u (∥ b)", "relative_intensity": 4, "raman_active": false, "kinetic_energy": "O 66%, Ti 22%"}, {"frequency_cm-1": 397, "symmetry": "B1u (∥ c)", "relative_intensity": 36, "raman_active": false, "kinetic_energy": "Ti 55%, O 31%"}, {"frequency_cm-1": 443, "symmetry": "B2g", "relative_intensity": null, "raman_active": true, "kinetic_energy": "O 98%", "motion": "stretches Zn–O and Ti–O"}, {"frequency_cm-1": 459, "symmetry": "B1u (∥ c)", "relative_intensity": 2, "raman_active": false, "kinetic_energy": "Ti 60%, O 31%"}, {"frequency_cm-1": 466, "symmetry": "B3g", "relative_intensity": null, "raman_active": true, "kinetic_energy": "O 96%", "motion": "stretches Zn–O"}, {"frequency_cm-1": 474, "symmetry": "Au", "relative_intensity": null, "raman_active": false, "kinetic_energy": "O 98%"}, {"frequency_cm-1": 483, "symmetry": "B1u (∥ c)", "relative_intensity": 14, "raman_active": false, "kinetic_energy": "O 83%, Ti 16%"}, {"frequency_cm-1": 494, "symmetry": "Ag", "relative_intensity": null, "raman_active": true, "kinetic_energy": "O 99%", "motion": "stretches Ti–O and Zn–O"}, {"frequency_cm-1": 494, "symmetry": "B3u (∥ a)", "relative_intensity": 47, "raman_active": false, "kinetic_energy": "O 65%, Ti 31%", "motion": "stretches Ti–O and Zn–O"}, {"frequency_cm-1": 522, "symmetry": "B1u (∥ c)", "relative_intensity": 31, "raman_active": false, "kinetic_energy": "O 77%, Ti 19%", "motion": "stretches Ti–O and Zn–O"}, {"frequency_cm-1": 529, "symmetry": "B2g", "relative_intensity": null, "raman_active": true, "kinetic_energy": "O 100%", "motion": "stretches Zn–O"}, {"frequency_cm-1": 534, "symmetry": "B2u (∥ b)", "relative_intensity": 3, "raman_active": false, "kinetic_energy": "O 83%", "motion": "stretches Zn–O and Ti–O"}, {"frequency_cm-1": 571, "symmetry": "Ag", "relative_intensity": null, "raman_active": true, "kinetic_energy": "O 99%", "motion": "stretches Zn–O"}, {"frequency_cm-1": 636, "symmetry": "B1u (∥ c)", "relative_intensity": 7, "raman_active": false, "kinetic_energy": "O 92%", "motion": "stretches Zn–O and Ti–O"}, {"frequency_cm-1": 644, "symmetry": "B3g", "relative_intensity": null, "raman_active": true, "kinetic_energy": "O 100%", "motion": "stretches Ti–O"}, {"frequency_cm-1": 688, "symmetry": "Ag", "relative_intensity": null, "raman_active": true, "kinetic_energy": "O 100%", "motion": "stretches Zn–O and Ti–O"}]}}, "structure": {"cell": {"a": 5.883, "b": 5.96, "c": 8.612}, "sites": [["Zn", "4c", 0.25, 0.25, 0.25], ["Zn", "4e", 0, 0.25, 0.6388], ["Ti", "4a", 0, 0, 0], ["O", "8h", 0, 0.0131, 0.2255], ["O", "8i", 0.2246, 0.25, 0.997]], "relaxed_in": "r²SCAN", "starting_structure": "a calculated one from the Materials Project"}, "ground_state": {"method": "r²SCAN", "program": "dft", "energy_above_hull_meV_per_atom": 31, "magnetic_order": "none"}, "notes_on_the_results": {"notes": ["No line or strength counts as a value, since the structure is unstable.", "The Born charges, as means over directions and each element's atoms, are 2.34 for Zn, 5.31 for Ti and −2.50 for O. A line's dipole needn't follow from the mean Born charges, since their principal values run from 1.35 to 3.18 for Zn, from 3.57 to 6.74 for Ti and from −3.36 to −1.62 for O.", "An imaginary frequency means that in r²SCAN the crystal would distort along that vibration. Moving the atoms along the vibration at 22i cm⁻¹ would lower the space group to I2_12_12_1.", "The polar mode at 4 cm⁻¹ is so soft that a small error in the forces would move it far.", "The remaining notes are on the crystal's structure and ground state.", "Another structure of this formula, a measured one (COD 1544334) in space group P4_322, lies 19 meV per atom below the crystal."]}, "run_times": {"this_property": ["r²SCAN DFPT Γ-point phonons, permittivity and Born charges with their ground state (14 atoms, 5×5×5 k-mesh, further k-points of its own for the field's response): 66 s on 4 vCPUs (AMD EPYC 9R45)."]}}